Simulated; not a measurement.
{"formula": "TlNbB2O6", "space_group": "Pna2_1", "property": "elastic stiffness", "method": {"name": "r²SCAN, from the stresses under strains of about 1% with the atoms relaxed, at 0 K", "program": "dft", "known_error": "In our tests of r²SCAN on semiconductors and insulators without moments, the bulk modulus was typically 6% from the measured one (167 crystals), and the shear modulus 4%, mostly too high (57)."}, "notes": ["The constants are the independent ones, in Voigt's notation, with x along a and y in the plane of a and b.", "The first three moduli are a polycrystal's, as Hill's means of Reuss's and Voigt's bounds, and they give the sound speeds and the Debye temperature. The hydrostatic bulk modulus is a single crystal's, in the limit of zero pressure. The minimum conductivity is Cahill's estimate of what vibrations alone would carry in the same solid fully disordered, at high temperature, and isn't the crystal's.", "An elastically stable crystal can still have unstable vibrations.", "The values leave out spin–orbit coupling.", "The remaining notes are on the crystal's structure and ground state.", "In a wide-gap oxide of Ti, V, Nb, Ta, Mo or W, the gap in r²SCAN is typically 0 to 15% below the measured edge of absorption, by our tests.", "With spin–orbit coupling a gap in r²SCAN is usually too narrow, so it needn't be nearer the real one than the gap without."], "caution": "Some of these results are doubtful; see the notes after them.", "values": {"bulk_modulus_GPa": 38.0, "shear_modulus_GPa": 26.2, "young_modulus_GPa": 63.9, "poisson_ratio": 0.22, "elastically_stable": true, "elastic_constants_GPa": {"C11": 77.5, "C12": 0.8, "C13": 23.2, "C22": 103, "C23": 23.0, "C33": 69.6, "C44": 53.9, "C55": 16.8, "C66": 12.5}, "density_g_per_cm3": 5.03, "hydrostatic_bulk_modulus_GPa": 37.8, "bulk_modulus_bounds_GPa": [37.8, 38.3], "shear_modulus_bounds_GPa": [22.2, 30.2], "universal_anisotropy_index": 1.8, "bulk_over_shear_modulus": 1.45, "young_moduli_along_x_y_z_GPa": [69.3, 94.9, 57.6], "linear_compressibilities_along_x_y_z_per_TPa": [10.3, 7.74, 8.37], "longitudinal_sound_speed_km_per_s": 3.81, "transverse_sound_speed_km_per_s": 2.28, "mean_sound_speed_km_per_s": 2.52, "debye_temperature_K": 314, "minimum_lattice_thermal_conductivity_W_per_m_K": 0.81}, "structure": {"cell": {"a": 7.796, "b": 7.427, "c": 9.462}, "sites": [["Tl", "4a", -0.0071, 0.236, 0], ["Nb", "4a", 0.1622, 0.2613, 0.3869], ["B", "4a", 0.2128, 0.9212, 0.1742], ["B", "4a", 0.2361, 0.0925, 0.6769], ["O", "4a", 0.0633, 0.692, 0.8874], ["O", "4a", 0.1479, 0.0607, 0.2508], ["O", "4a", 0.1551, 0.0896, 0.5504], ["O", "4a", 0.2149, 0.7534, 0.2411], ["O", "4a", 0.2278, 0.4374, 0.2447], ["O", "4a", 0.2321, 0.4423, 0.5394]], "relaxed_in": "r²SCAN", "starting_structure": "a measured one from the Crystallography Open Database"}, "ground_state": {"method": "r²SCAN", "program": "dft", "energy_above_hull_meV_per_atom": 0, "magnetic_order": "none"}, "notes_on_the_results": {"notes": ["The crystal is so anisotropic that its polycrystal's shear modulus, and what follows from that, is only a rough guide.", "The remaining notes are on the crystal's structure and ground state.", "The ground state's band edges weren't searched for again with spin–orbit coupling, so its gap with that may be too wide."]}, "run_times": {"this_property": ["r²SCAN relaxation in a fixed cell for the elastic constants, 5 runs (40 atoms, 36 k-points): from 28 s (1 step) to 74 s (8 steps) on 16 vCPUs, summing to 4.7 min.", "r²SCAN relaxation in a fixed cell for the elastic constants, 2 runs (40 atoms, 36 k-points): 6 s (7 steps) and 6 s (8 steps) on one H100 GPU.", "Together these used 74 vCPU-minutes and 11 s of an H100."]}}